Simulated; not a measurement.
{"material": "amorphous SiO₂/largely crystalline HfO₂ with an oxide layer of 75% Ta and 25% Sn", "family": "dipole layers between amorphous silica and largely crystalline hafnia", "design": {"dopant": "Ta", "codopant": "Sn", "share": 25}, "added_cations_1e14_per_cm2": {"Sn": 1.81, "Ta": 5.44}, "method": "Learned potentials made this structure. NEP89 quenched the two films, and PET-MAD relaxed them, and then, with every mass set to 25 u, melted the middle of the stack at 5000 K, held it at 3200 K for 4.5 ps, cooled it to 1400 K in 9 ps and then to 100 K, and relaxed it. r²SCAN at 500 eV (PAW, Γ point, dipole correction) then relaxed it for up to 12 steps, towards 0.12 eV/Å. Atoms tagged 0 stayed where the potentials put them, and those tagged 2 moved as one body. The undoped stacks' and crystalline oxides' values were calculated beforehand in the DFT code, with the same PAW files. A threshold shift is the vacuum step of a blank, which is the same stack with a layer of HfO₂, less this stack's.", "check_against_measurements": "This method missed its check: for six elements, differences between mean shifts were 0.32 V off, where 0.25 was allowed and predicting no change gives 0.44. That supports a large change's direction, and not its size. The other quantities are unchecked. No measured shift was compared for Sn.", "limits": "There is no silicon channel, gate metal or fixed charge, and the layer was put at the interface by hand. The potentials have no explicit long-range electrostatics. PET-MAD's energies favour large dipoles more than r²SCAN's do, so it probably exaggerates differences between layers. The slab's free faces can set its gap. The melt's height is fixed by an assumed volume for each oxide, which the added thickness mostly repeats.", "note": "This is one small glass. Its step scatters from glass to glass by 0.6 to 1.2 V, depending on the layer, so only the mean of many is a prediction. A state's shares are as the DFT code divides it among the atoms, and another division would give other shares.", "zero_of_the_shifts": "The blank only adds HfO₂ to HfO₂, which should shift nothing, yet its vacuum step lies 0.26 ± 0.05 V from that of the stack with no layer, for an unknown cause. So the zero of these shifts is unsure by about that much, and those from the blank were mostly more negative than the measured ones. This layer's mean shift is negative from the blank and positive from the stack with no layer, so the calculation doesn't show which way it moves a threshold.", "threshold_shift_of_all_cells_V": {"mean": -0.155, "standard_error": 0.073, "cells": 118, "mean_from_the_stack_with_no_layer": 0.145}, "r2SCAN": {"vacuum_step_hafnia_less_silica_eV": -0.86, "slab_gap_eV": 2.978, "highest_filled_state_shares": {"Si": 0.0, "O": 0.96, "Hf": 0.04, "Ta": 0.0, "Sn": 0.0}, "lowest_empty_state_shares": {"Si": 0.06, "O": 0.51, "Hf": 0.0, "Ta": 0.05, "Sn": 0.39}, "threshold_shift_V": -0.619, "largest_force_left_eV_per_angstrom": 0.253, "dopants": {"Sn": {"effective_coordination_number": 4.39, "oxygen_bond_angstrom": 1.976, "share_of_its_oxygens_on_Si": 0.44, "share_of_its_oxygens_on_Hf": 0.44}, "Ta": {"effective_coordination_number": 5.39, "oxygen_bond_angstrom": 1.949, "share_of_its_oxygens_on_Si": 0.23, "share_of_its_oxygens_on_Hf": 0.73}}, "Si_O_Si_bridges": 42, "oxygens_on_one_Si": 12, "O_O_bonds": 0}, "structure_from_the_learned_potentials": {"cell_angstrom": [10.5, 10.5, 30.0], "elements": "Si O Si O O O O O O Si O O Si O O O Si O O O Si O O O Si O O O O O Si O Si Si Si Si Si Si O O O O O Si Si O O O Si O O Si O Si Si O O Si O Si O O O O Si O O O O O Si O O Hf O O O O O O O O Hf Hf O Hf O O Hf O O O O O O O O O Hf Hf Hf Hf Hf Hf Hf O Hf O O O O O Hf Hf Hf Hf O O O Hf O O O Hf O O O Hf O O O O O Hf Hf O O O O Hf O Hf O O O O O Ta O Ta O Ta Sn O Ta O Ta O O O O O O O O O Ta O Sn O O", "tags": "001010011000010001111111000001010000111000110110110101100110010001101110211221221112112121212112221212111221111211212211222211222212122112121221111111111111111111111111111", "positions_angstrom": [[4.132, 8.754, 6.08], [2.688, 8.373, 5.378], [0.719, 10.328, 14.276], [7.721, 10.191, 6.441], [8.482, 6.398, 18.726], [3.812, 10.216, 6.688], [1.936, 1.716, 6.198], [4.151, 3.125, 10.333], [0.33, 8.783, 14.067], [5.612, 3.394, 6.792], [0.353, 2.418, 8.288], [10.269, 0.332, 6.794], [8.254, 7.881, 8.615], [9.39, 3.02, 10.476], [8.756, 3.938, 8.05], [3.432, 5.638, 8.498], [9.342, 2.672, 8.882], [2.032, 1.715, 10.881], [1.167, 6.9, 12.553], [6.869, 3.501, 10.667], [0.656, 7.198, 14.046], [5.408, 5.497, 10.171], [8.251, 2.859, 12.836], [1.425, 6.226, 10.091], [0.407, 1.832, 6.75], [3.043, 1.366, 8.468], [9.001, 9.326, 8.598], [4.945, 4.82, 6.369], [0.233, 7.231, 5.7], [0.466, 0.731, 12.944], [9.237, 6.753, 6.138], [3.648, 7.64, 10.018], [8.638, 3.799, 6.424], [2.546, 6.866, 9.123], [3.883, 5.871, 6.943], [1.753, 7.31, 6.226], [1.772, 5.752, 11.617], [6.95, 2.261, 13.627], [4.392, 0.564, 10.664], [9.83, 2.774, 5.923], [2.514, 5.866, 6.048], [5.71, 3.415, 8.396], [2.256, 10.33, 14.757], [3.801, 0.312, 14.725], [7.04, 8.724, 6.222], [6.445, 3.198, 14.81], [4.697, 10.12, 15.877], [8.46, 1.379, 8.404], [5.503, 3.909, 9.906], [5.685, 2.856, 19.426], [4.424, 7.41, 6.968], [6.923, 8.329, 11.449], [5.634, 8.903, 5.418], [4.513, 6.594, 10.954], [8.248, 3.704, 11.454], [9.16, 6.843, 7.761], [8.917, 5.226, 5.71], [3.402, 1.7, 10.035], [7.742, 7.732, 10.157], [3.354, 1.25, 6.899], [6.888, 8.104, 7.744], [8.563, 5.213, 11.959], [7.098, 3.296, 6.127], [4.581, 2.198, 6.388], [8.854, 0.055, 7.554], [9.792, 6.389, 14.296], [6.536, 9.901, 11.543], [1.863, 7.658, 7.845], [5.534, 7.555, 11.717], [3.404, 5.776, 11.826], [5.299, 0.383, 11.992], [8.114, 7.74, 5.475], [9.166, 1.476, 24.568], [5.852, 4.976, 15.537], [4.473, 8.502, 19.001], [6.357, 1.474, 24.618], [9.167, 4.978, 24.565], [8.042, 8.336, 20.955], [1.427, 3.225, 22.806], [3.922, 8.474, 24.569], [5.238, 4.965, 20.71], [8.187, 3.264, 18.998], [3.835, 9.984, 20.473], [10.461, 10.223, 24.194], [10.218, 0.436, 15.423], [4.102, 3.315, 20.522], [3.917, 1.481, 24.564], [7.597, 1.13, 17.118], [7.794, 1.476, 23.095], [6.63, 8.456, 17.666], [3.958, 6.724, 22.609], [5.342, 8.56, 21.195], [9.172, 8.477, 24.568], [3.746, 1.913, 15.023], [2.518, 10.233, 18.927], [3.914, 4.978, 24.569], [6.356, 4.974, 24.619], [3.952, 3.232, 22.609], [8.295, 7.443, 16.964], [5.211, 6.725, 24.194], [9.527, 10.311, 20.477], [2.545, 4.976, 23.093], [6.799, 4.863, 19.316], [9.551, 6.703, 20.425], [4.245, 6.804, 20.451], [6.677, 3.225, 22.805], [10.464, 6.725, 24.19], [8.009, 10.059, 19.187], [7.51, 0.852, 14.226], [8.093, 1.503, 20.911], [8.138, 4.989, 20.97], [9.203, 3.224, 22.611], [1.534, 1.524, 19.107], [1.014, 8.724, 18.45], [7.794, 4.976, 23.094], [7.113, 1.491, 19.06], [9.206, 10.224, 22.61], [1.107, 4.976, 24.616], [0.026, 8.548, 20.314], [9.496, 3.271, 20.515], [1.106, 1.474, 24.622], [6.363, 8.477, 24.62], [6.68, 10.224, 22.802], [5.206, 3.226, 24.192], [3.266, 5.968, 18.565], [4.631, 6.816, 16.067], [6.682, 6.726, 22.808], [5.214, 10.224, 24.193], [1.43, 10.226, 22.806], [3.956, 10.222, 22.611], [3.786, 4.544, 15.746], [9.206, 6.727, 22.608], [2.838, 3.271, 19.012], [2.549, 8.476, 23.094], [2.543, 1.476, 23.095], [3.014, 1.443, 20.867], [2.731, 5.02, 20.892], [1.433, 6.727, 22.8], [1.653, 4.649, 17.014], [10.457, 3.224, 24.195], [10.055, 8.286, 17.185], [7.798, 8.476, 23.096], [1.113, 8.474, 24.617], [0.382, 3.354, 18.956], [7.983, 8.96, 15.565], [5.866, 1.814, 12.508], [0.774, 6.618, 18.94], [8.02, 6.253, 13.5], [5.634, 0.126, 19.652], [2.411, 3.067, 15.854], [1.785, 1.845, 17.043], [8.37, 0.209, 15.724], [4.644, 8.576, 17.043], [2.761, 8.322, 20.971], [6.552, 8.749, 19.701], [6.303, 5.568, 13.567], [1.565, 4.882, 19.247], [7.642, 6.186, 15.522], [4.399, 10.387, 13.263], [7.86, 7.947, 12.733], [2.573, 8.09, 17.131], [0.184, 1.527, 20.732], [0.067, 0.078, 18.677], [1.1, 4.32, 11.884], [6.155, 6.825, 19.6], [0.173, 5.006, 20.73], [2.822, 6.171, 16.611], [1.763, 6.656, 15.095], [1.179, 2.476, 12.441], [6.299, 4.842, 17.418], [1.332, 3.072, 14.348]]}, "structure_after_r2SCAN": {"cell_angstrom": [10.5, 10.5, 30.0], "elements": "Si O Si O O O O O O Si O O Si O O O Si O O O Si O O O Si O O O O O Si O Si Si Si Si Si Si O O O O O Si Si O O O Si O O Si O Si Si O O Si O Si O O O O Si O O O O O Si O O Hf O O O O O O O O Hf Hf O Hf O O Hf O O O O O O O O O Hf Hf Hf Hf Hf Hf Hf O Hf O O O O O Hf Hf Hf Hf O O O Hf O O O Hf O O O Hf O O O O O Hf Hf O O O O Hf O Hf O O O O O Ta O Ta O Ta Sn O Ta O Ta O O O O O O O O O Ta O Sn O O", "tags": "001010011000010001111111000001010000111000110110110101100110010001101110211221221112112121212112221212111221111211212211222211222212122112121221111111111111111111111111111", "positions_angstrom": [[4.132, 8.754, 6.08], [2.688, 8.373, 5.378], [0.891, 10.005, 14.206], [7.721, 10.191, 6.441], [8.794, 5.88, 18.518], [3.812, 10.216, 6.688], [1.936, 1.716, 6.198], [4.238, 2.968, 10.389], [0.56, 8.452, 13.996], [5.612, 3.394, 6.792], [0.353, 2.418, 8.288], [10.269, 0.332, 6.794], [8.254, 7.881, 8.615], [9.443, 2.945, 10.458], [8.756, 3.938, 8.05], [3.432, 5.638, 8.498], [9.342, 2.672, 8.882], [2.224, 1.369, 10.937], [0.883, 6.36, 12.618], [6.928, 3.482, 10.697], [0.711, 6.855, 14.141], [5.346, 5.401, 10.206], [8.385, 2.526, 12.737], [1.444, 6.171, 10.097], [0.407, 1.832, 6.75], [3.043, 1.366, 8.468], [9.001, 9.326, 8.598], [4.945, 4.82, 6.369], [0.233, 7.231, 5.7], [0.579, 0.414, 12.889], [9.237, 6.753, 6.138], [3.652, 7.598, 10.049], [8.638, 3.799, 6.424], [2.546, 6.866, 9.123], [3.883, 5.871, 6.943], [1.753, 7.31, 6.226], [1.744, 5.515, 11.572], [7.111, 1.872, 13.515], [4.585, 0.388, 10.486], [9.83, 2.774, 5.923], [2.514, 5.866, 6.048], [5.71, 3.415, 8.396], [2.43, 10.015, 14.667], [3.996, -0.095, 14.61], [7.04, 8.724, 6.222], [6.652, 2.788, 14.718], [4.91, 9.576, 15.655], [8.46, 1.379, 8.404], [5.535, 3.829, 9.94], [5.99, 2.241, 19.347], [4.424, 7.41, 6.968], [6.992, 8.109, 11.458], [5.634, 8.903, 5.418], [4.478, 6.517, 10.99], [8.322, 3.534, 11.484], [9.16, 6.843, 7.761], [8.917, 5.226, 5.71], [3.525, 1.541, 10.02], [7.788, 7.568, 10.134], [3.354, 1.25, 6.899], [6.888, 8.104, 7.744], [8.761, 4.965, 12.101], [7.098, 3.296, 6.127], [4.581, 2.198, 6.388], [8.854, 0.055, 7.554], [9.785, 6.286, 14.672], [6.678, 9.691, 11.456], [1.863, 7.658, 7.845], [5.56, 7.419, 11.742], [3.347, 5.748, 11.875], [5.416, 0.145, 11.855], [8.114, 7.74, 5.475], [9.477, 0.867, 24.418], [5.999, 4.495, 15.49], [4.795, 7.935, 18.831], [6.668, 0.864, 24.468], [9.478, 4.369, 24.415], [8.333, 7.716, 20.791], [1.738, 2.616, 22.656], [4.233, 7.865, 24.419], [5.528, 4.377, 20.562], [8.484, 2.671, 18.845], [4.166, 9.394, 20.326], [10.772, 9.614, 24.044], [10.365, 0.074, 15.352], [4.386, 2.728, 20.376], [4.228, 0.872, 24.414], [7.728, 0.597, 16.955], [8.105, 0.866, 22.945], [6.937, 7.888, 17.486], [4.269, 6.115, 22.459], [5.649, 7.954, 21.021], [9.484, 7.868, 24.418], [4.017, 1.488, 14.991], [2.861, 9.689, 18.774], [4.225, 4.369, 24.419], [6.667, 4.365, 24.469], [4.263, 2.623, 22.459], [8.718, 6.933, 16.747], [5.522, 6.116, 24.045], [9.833, 9.742, 20.346], [2.857, 4.367, 22.943], [7.073, 4.263, 19.179], [9.835, 6.132, 20.257], [4.557, 6.22, 20.299], [6.988, 2.616, 22.655], [10.775, 6.116, 24.04], [8.338, 9.474, 19.019], [7.663, 0.432, 14.031], [8.404, 0.906, 20.766], [8.44, 4.409, 20.804], [9.514, 2.615, 22.461], [1.842, 0.96, 18.996], [1.354, 8.186, 18.381], [8.105, 4.366, 22.944], [7.404, 0.903, 18.932], [9.517, 9.614, 22.461], [1.418, 4.367, 24.466], [0.321, 7.971, 20.208], [9.791, 2.689, 20.37], [1.418, 0.865, 24.472], [6.674, 7.868, 24.47], [6.991, 9.615, 22.653], [5.518, 2.616, 24.042], [3.53, 5.441, 18.44], [4.838, 6.326, 15.932], [6.993, 6.117, 22.658], [5.525, 9.614, 24.043], [1.741, 9.616, 22.656], [4.268, 9.613, 22.462], [3.95, 4.089, 15.646], [9.518, 6.118, 22.458], [3.154, 2.721, 18.833], [2.86, 7.867, 22.945], [2.854, 0.867, 22.945], [3.325, 0.861, 20.719], [3.023, 4.421, 20.75], [1.744, 6.118, 22.651], [1.863, 4.148, 16.934], [10.768, 2.615, 24.045], [10.449, 7.804, 17.051], [8.11, 7.866, 22.946], [1.425, 7.865, 24.468], [0.684, 2.772, 18.843], [8.228, 8.488, 15.417], [5.98, 1.558, 12.407], [1.058, 6.057, 18.801], [8.078, 6.0, 13.559], [5.96, -0.48, 19.512], [2.618, 2.582, 15.792], [1.996, 1.32, 16.929], [8.517, -0.24, 15.536], [4.95, 8.074, 16.882], [3.065, 7.732, 20.786], [6.876, 8.143, 19.511], [6.399, 5.306, 13.494], [1.846, 4.319, 19.124], [7.697, 5.68, 15.518], [4.509, 10.091, 13.089], [7.915, 7.678, 12.727], [2.885, 7.607, 17.015], [0.495, 0.956, 20.62], [0.399, -0.486, 18.585], [1.307, 3.966, 11.652], [6.443, 6.223, 19.413], [0.463, 4.437, 20.591], [3.023, 5.701, 16.516], [1.902, 6.221, 15.033], [1.279, 2.178, 12.401], [6.416, 4.192, 17.336], [1.529, 2.71, 14.288]]}, "run_times": ["melt and quench of 2 cells with the learned potential PET-MAD, 64 runs (171 atoms): 2,475 to 5,397 s each on 4 vCPUs (AMD EPYC, Intel Xeon).", "r²SCAN relaxation, 128 runs (171 atoms): 139 to 2,448 s each on 16 vCPUs (AMD EPYC, Intel Xeon).", "HSE06 single point, 4 runs (171 atoms): 484 to 1,053 s each on 16 vCPUs (AMD EPYC, Intel Xeon)."]}